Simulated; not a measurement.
{"formula": "Sr4P2O", "space_group": "I4/mmm", "property": "Raman spectrum", "method": {"name": "harmonic modes at Γ, from force constants by displacements in r²SCAN+rVV10, and Born charges and Raman tensors by perturbation theory in r²SCAN, with Placzek's formula for a powder's areas at 532 nm and 300 K, off resonance", "program": "The DFT code, with our own scripts for the modes, their symmetries and their areas", "known_error": "In our tests on 40 insulators, half of 110 measured Raman lines were met within 1.4%, and nine in ten within 7%; the line of largest area was the one that is measured strongest in 8 of 10 crystals (whose spectra we took from memory), and no efficiency was set against a measured one."}, "notes": ["Strongest means of largest area. Widths aren't calculated, and a narrow line may stand taller.", "Wavevectors q are in the reciprocal axes of the conventional cell.", "The remaining notes are on the crystal's structure and ground state.", "The gap in r²SCAN+rVV10 is typically 20 to 30% too narrow, by our tests."], "caution": "Some of these results are doubtful; see the notes after them.", "structure": {"cell": {"a": 4.785, "c": 15.935}, "sites": [["Sr", "4c", 0, 0.5, 0], ["Sr", "4e", 0, 0, 0.1748], ["P", "4e", 0, 0, 0.3647], ["O", "2a", 0, 0, 0]], "relaxed_in": "r²SCAN+rVV10", "starting_structure": "a calculated one from the Materials Project"}, "values": {"lines_allowed_by_symmetry": 4, "strongest_line_cm-1": 86, "strongest_line_percent_of_area": 43, "strongest_line_efficiency_1e-9_per_cm_per_sr": 190, "total_efficiency_1e-9_per_cm_per_sr": 450, "lines": [{"frequency_cm-1": 86, "symmetry": "Eg", "area_percent_of_strongest": 100, "kinetic_energy_and_motion": "Sr 100%"}, {"frequency_cm-1": 139, "symmetry": "A1g", "area_percent_of_strongest": 35, "kinetic_energy_and_motion": "Sr 100%"}, {"frequency_cm-1": 145, "symmetry": "Eg", "area_percent_of_strongest": 58, "kinetic_energy_and_motion": "P 100%"}, {"frequency_cm-1": 261, "symmetry": "A1g", "area_percent_of_strongest": 40, "kinetic_energy_and_motion": "P 100%"}], "optical_modes_by_where_symmetry_allows_them": {"Raman": "2A1g + 2Eg", "infrared": "3A2u + 4Eu", "neither Raman nor infrared": "B2u"}, "mean_electronic_permittivity": 6.33}, "ground_state": {"method": "r²SCAN+rVV10", "program": "dft", "energy_above_hull_meV_per_atom": 0, "magnetic_order": "none"}, "notes_on_the_results": {"notes": ["For the three strongest lines, the sites with at least 15% of the kinetic energy are: Sr2 (100%) in the Eg line at 86 cm⁻¹; P (100%) in the Eg line at 145 cm⁻¹; P (100%) in the A1g line at 261 cm⁻¹. An element's sites are numbered in the structure's order.", "With a least direct gap of only 1.59 eV in r²SCAN+rVV10, the Raman strengths are rough, and in our test a gap of 1.2 eV gave ZnO the wrong strongest line. They grow fast as a gap narrows, so any error in the gap shows in them, and a laser of 2.33 eV that is near the real gap, or above it, gives other strengths, by resonance.", "Its harmonic spectrum, by frozen waves, has a mode of 22i cm⁻¹ at q = (1/2, 1/2, 0), so the crystal may distort at 0 K, and all of this is for the undistorted structure."]}, "run_times": {"this_property": ["r²SCAN+rVV10 finite-difference Γ-point phonons with their ground state (7 atoms, 100 k-points): 20 s on 16 vCPUs (AMD EPYC).", "r²SCAN DFPT permittivity and Born charges with their ground state (7 atoms, 100 k-points, 600-point k-mesh for the density and further k-points of its own for the field's response): 85 s on 4 vCPUs (Intel Xeon 6975P-C).", "r²SCAN DFPT Raman tensors and χ⁽²⁾ with their ground state (7 atoms, 5×5×5 k-mesh, 8×8×8 k-mesh for the density and further k-points of its own for the field's response): 81 s on 16 vCPUs (AMD EPYC).", "Together these used 33 vCPU-minutes."]}}